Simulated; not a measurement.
{"formula": "Bi2NiMnO6", "space_group": "P2_1/c", "property": "a calculation that gave no result", "of": {"calculation": "magnetocrystalline anisotropy", "settings": {"functional": "r2SCAN", "self-consistent": false}}, "method": {"name": "magnetocrystalline anisotropy, for the crystal as relaxed in r²SCAN+U (U = 2.4 eV on Ni and 1.7 eV on Mn)", "program": "dft"}, "notes": ["The remaining notes are on the crystal's structure and ground state.", "In our tests on oxides, the gap in r²SCAN with a U missed measured ones by 0.5 eV on average, and was about as often too wide as too narrow.", "r²SCAN+U can choose the wrong magnetic order, or give one to a crystal that really has none."], "structure": {"cell": {"a": 5.359, "b": 5.624, "c": 9.371, "beta": 124.77}, "sites": [["Bi", "4e", 0.235, 0.0554, 0.7425], ["Ni", "2a", 0, 0, 0], ["Mn", "2d", 0.5, 0, 0.5], ["O", "4e", 0.1702, 0.1888, 0.4662], ["O", "4e", 0.2586, 0.7198, 0.4525], ["O", "4e", 0.3442, 0.0291, 0.2589]], "relaxed_in": "r²SCAN+U (U = 2.4 eV on Ni and 1.7 eV on Mn)", "starting_structure": "a calculated one from the Materials Project"}, "ground_state": {"method": "r²SCAN+U", "program": "dft", "energy_above_hull_meV_per_atom": 19, "magnetic_order": "ferromagnetic"}, "notes_on_the_results": {"notes": ["The anisotropy is not settled, since the spins' response to spin–orbit coupling comes out unstable. An unstable response may be the method's fault, or the calculated collinear order may be no minimum."]}, "run_times": {"this_calculation": ["r²SCAN single point with force-theorem magnetic anisotropy, stopped by an error, 3 runs (20 atoms, 54 k-points, spin-polarised): 38 to 63 s each on 16 vCPUs (AMD EPYC), summing to 2.4 min."]}}